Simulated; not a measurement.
{"formula": "Ca2BiGaO6", "space_group": "P2_1/c", "property": "lattice thermal conductivity", "of": {"temperature_K": 600}, "method": {"name": "the phonons' Boltzmann equation with three-phonon, four-phonon and isotope scattering, and wave-like tunnelling between branches, on forces from r²SCAN", "program": "The DFT code, phono3py 4.13 and FourPhonon 1.3, with our own scripts for the force constants", "known_error": "In our test of r²SCAN near 300 K on 7 crystals with such strongly damped phonons, it was typically a factor of 1.4 from the measured value, and mostly too low."}, "notes": ["The crystal is taken as perfectly ordered, and any mixing of its elements on one kind of site, as in a solid solution, would usually lower the conductivity, and greatly if their masses differ widely.", "The conductivity is a mean over directions, for the perfect lattice as it is at 0 K, whether or not that survives to this temperature.", "The force constants were fitted to the forces in 70 randomly displaced supercells, with Born charges found by perturbation theory with r²SCAN.", "The strongest bonds set the cubic forces' share, which says little of a loosely held atom.", "The carriers' medians are weighted by the heat that each mode carries, and that of the free path needn't be the product of the other two. These medians follow whichever modes still carry the heat, so more scattering can raise them.", "Branches are counted from the lowest at each wavevector.", "The phonons' mesh has 315 wavevectors, and a listed mode's share of the heat is that of all its equivalent wavevectors together. The modes nearest Γ also stand for the longer waves that the mesh misses, so their shares, and those of the lowest frequencies, depend on the mesh. The four-phonon rates are sampled at random, so the lifetime and share of a mode that is scattered mostly that way can be far off.", "Tunnelling between branches is in the conductivity, and is left out of the shares of the heat and of the medians.", "An element's sites are numbered in the order in which the structure lists them.", "Wavevectors q are in the reciprocal axes of the conventional cell.", "The vibrations are calculated without spin–orbit coupling, which can shift them with such heavy atoms.", "The remaining notes are on the crystal's structure and ground state.", "The gap in r²SCAN is typically 20 to 30% too narrow, by our tests."], "caution": "Some of these results are doubtful; see the notes after them.", "values": {"conductivity_W_per_m_K": 2.2, "conductivity_by_axis_W_per_m_K": {"a": 2.1, "b": 2.2, "c": 2.2}, "principal_conductivities_W_per_m_K": [2.1, 2.2, 2.4], "isotopically_pure_conductivity_W_per_m_K": 2.2, "conductivity_in_100_nm_grains_W_per_m_K": 2.0, "conductivity_by_axis_within_one_100_nm_grain_W_per_m_K": {"a": 1.9, "b": 2.0, "c": 2.0}, "frequency_below_which_heat_is_carried_in_100_nm_grains_cm-1": {"50%": 74, "90%": 294}, "percent_of_heat_by_the_lowest_three_branches_in_100_nm_grains": 64, "lattice_thermal_diffusivity_mm2_per_s": 0.69, "isochoric_heat_capacity_MJ_per_m3_K": 3.21, "heat_carriers": {"median_free_path_nm": 11, "median_speed_km_per_s": 3.2, "median_lifetime_ps": 2.9, "percent_of_heat_capacity_that_carries_half_the_heat": 0.47}, "frequency_below_which_heat_is_carried_cm-1": {"50%": 64, "90%": 272}, "percent_of_heat_by_frequency_cm-1": {"0 to 50": 29, "50 to 100": 44, "100 to 150": 9, "150 to 200": 4, "200 to 250": 3, "250 to 300": 4, "300 to 350": 2, "350 to 400": 1, "over 400": 5}, "percent_of_heat_by_branch": {"1": 21, "2": 23, "3": 27, "4": 3, "5": 4, "6": 2, "7 to 60": 21}, "modes_that_carry_the_most_heat": [{"branch": 3, "at": "q = (0, 1/7, 0)", "equivalent_wavevectors": 2, "frequency_cm-1": 54, "speed_km_per_s": 6.2, "lifetime_ps": 8.0, "percent_of_heat": 4.6}, {"branch": 3, "at": "q = (1/9, 0, 0)", "equivalent_wavevectors": 2, "frequency_cm-1": 50, "speed_km_per_s": 5.9, "lifetime_ps": 9.6, "percent_of_heat": 4.3}, {"branch": 3, "at": "q = (1/9, 0, −1/5)", "equivalent_wavevectors": 2, "frequency_cm-1": 48, "speed_km_per_s": 5.9, "lifetime_ps": 7.5, "percent_of_heat": 3.2}, {"branch": 3, "at": "q = (0, 1/7, 1/5)", "equivalent_wavevectors": 4, "frequency_cm-1": 77, "speed_km_per_s": 5.8, "lifetime_ps": 3.9, "percent_of_heat": 3.1}, {"branch": 3, "at": "q = (0, 0, 1/5)", "equivalent_wavevectors": 2, "frequency_cm-1": 53, "speed_km_per_s": 6.1, "lifetime_ps": 5.9, "percent_of_heat": 2.8}, {"branch": 2, "at": "q = (1/9, 0, −1/5)", "equivalent_wavevectors": 2, "frequency_cm-1": 27, "speed_km_per_s": 3.4, "lifetime_ps": 18, "percent_of_heat": 2.6}, {"branch": 3, "at": "q = (1/9, 1/7, −1/5)", "equivalent_wavevectors": 4, "frequency_cm-1": 70, "speed_km_per_s": 5.6, "lifetime_ps": 2.9, "percent_of_heat": 2.1}, {"branch": 1, "at": "q = (0, 0, 1/5)", "equivalent_wavevectors": 2, "frequency_cm-1": 28, "speed_km_per_s": 3.3, "lifetime_ps": 15, "percent_of_heat": 2.1}], "heat_capacity_weighted_anharmonic_linewidth_percent_of_frequency": 7.0, "cubic_forces_at_classical_thermal_displacements_percent_of_harmonic": 24, "four_phonon_percent_of_heat_carrying_phonons_scattering": 16, "tunnelling_percent_of_conductivity": 34}, "structure": {"cell": {"a": 5.487, "b": 5.65, "c": 9.539, "beta": 124.71}, "sites": [["Ca", "4e", 0.2663, 0.0554, 0.7512], ["Bi", "2a", 0, 0, 0], ["Ga", "2d", 0.5, 0, 0.5], ["O", "4e", 0.1553, 0.0369, 0.2575], ["O", "4e", 0.2585, 0.6955, 0.0529], ["O", "4e", 0.3626, 0.2083, 0.0536]], "relaxed_in": "r²SCAN", "starting_structure": "a calculated one from the Alexandria database"}, "ground_state": {"method": "r²SCAN", "program": "dft", "energy_above_hull_meV_per_atom": 8, "magnetic_order": "none"}, "notes_on_the_results": {"notes": ["The direction of the lowest principal value lies 14° from a.", "The conductivity would be 15% higher without four-phonon scattering, and unchanged in the relaxation-time approximation.", "Our own correction for the longest sound waves, which phono3py's mesh samples poorly, gives 12% of the conductivity.", "The grains' walls are taken to scatter every phonon. The conductivity in grains includes 0.75 W/(m K) of tunnelling, which was calculated again with the walls' scattering added to the modes' widths. The values by axis within one grain include tunnelling.", "Tunnelling isn't calculated again for the mean values without four-phonon scattering and with one isotope of each element, but is held at 0.75 W/(m K).", "By the fitted force constants, the lowest optical mode at Γ is 87 cm⁻¹, moving the atoms mostly along a, with 59% of its kinetic energy on Bi, 21% on O (11% on O3) and 13% on Ca; and the lowest mode of the waves that double the cell, at q = (0, 0, 1/2), is 65 cm⁻¹, moving the atoms mostly along a, with 54% of its kinetic energy on Bi, 20% on O, 15% on Ca and 12% on Ga. A mode can be low because its atoms are heavy, so these shares needn't show which atom is held most loosely.", "At 600 K its phonons are strongly damped. Heat then also shifts their frequencies, which is left out, and can change the value by a third or more.", "A separate calculation of its harmonic spectrum, by frozen waves, found no imaginary mode at its own wavevectors."]}, "run_times": {"this_property": ["Drawing of randomly displaced supercells: 3 s on 4 vCPUs (AMD EPYC).", "r²SCAN single point, 74 runs: from 9 s (60 atoms, 12 k-points) to 59 s (80 atoms, 12 k-points) on 16 vCPUs, summing to 32 min.", "r²SCAN DFPT permittivity and Born charges with their ground state (20 atoms, 75 k-points, further k-points of its own for the field's response): 60 s on 16 vCPUs (Intel Xeon).", "phono3py and FourPhonon, phonon Boltzmann transport with three-phonon scattering and randomly sampled four-phonon processes, after a fit of force constants to given forces (20 atoms, 315 three-phonon q-points): 5.0 min on 16 vCPUs (AMD EPYC).", "Together these used 10 vCPU-hours."]}}